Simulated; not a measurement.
{"formula": "HfZr2B6", "space_group": "P6/mmm", "property": "electric field gradients and quadrupole couplings", "method": {"name": "r²SCAN", "program": "dft", "known_error": "In our tests on 74 crystals, 83 quadrupole couplings of various elements lay typically 10% from the measured ones, and within 25% four times in five, though small ones can be far off."}, "notes": ["The gradients are for atoms at rest. Vzz is the tensor's principal value of largest size. A coupling is the size of eQVzz/h, for the isotope's tabulated quadrupole moment Q (Stone, IAEA, INDC(NDS)-0833, 2021).", "Spin–orbit coupling is left out, which can move the gradients at and beside Hf. In our tests it moved some heavy elements' by next to nothing, and Bi's in Bi₂Se₃ by over half."], "caution": "Some of these results are doubtful; see the notes after them.", "values": {"sites": {"Hf": {"Vzz_1e21_V_per_m2": 10.3, "asymmetry": 0.0, "isotope": "177Hf", "quadrupole_coupling_size_MHz": 840, "highest_NQR_line_MHz": 180}, "Zr": {"Vzz_1e21_V_per_m2": 4.25, "asymmetry": 0.0, "isotope": "91Zr", "quadrupole_coupling_size_MHz": 18.1, "highest_NQR_line_MHz": 5.42}, "B": {"Vzz_1e21_V_per_m2": -0.09, "asymmetry": 0.91, "Vzz_axis": "at right angles to c", "isotope": "11B", "quadrupole_coupling_size_MHz": 0.089, "highest_NQR_line_MHz": 0.05}}}, "structure": {"cell": {"a": 5.469, "c": 3.527}, "sites": [["Hf", "1a", 0, 0, 0], ["Zr", "2c", "1/3", "2/3", 0], ["B", "6k", 0.332, 0, 0.5]], "relaxed_in": "r²SCAN", "starting_structure": "a calculated one from the Alexandria database"}, "ground_state": {"method": "r²SCAN", "program": "dft", "energy_above_hull_meV_per_atom": 1, "magnetic_order": "none"}, "notes_on_the_results": {"notes": ["By Löwdin's projections, B's p orbital along the axis of Vzz holds 0.85 electrons, and the two across it 0.88 each on average. These counts move charge from anions to cations, so they compare only between sites with like neighbours, and to about 0.03 electron. In our tests an imbalance of under 0.2 electron followed the gradient poorly.", "At Hf and Zr, a coarser mesh of k-points may change the gradient by up to a quarter, or by 0.04 × 10²¹ V/m² where it is small.", "Where the asymmetry is near 1, Vzz's sign and axis say little."]}, "run_times": {"this_property": ["r²SCAN single point with electric field gradients (9 atoms, 5,175 k-points): 8 s on 16 vCPUs (AMD EPYC).", "r²SCAN single point with electric field gradients (9 atoms, 2,592 k-points): 16 s on 4 vCPUs (AMD EPYC).", "r²SCAN single point (9 atoms, 1,134 k-points): 11 s on 4 vCPUs (AMD EPYC).", "Together these used 3.9 vCPU-minutes."]}}